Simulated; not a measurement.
{"formula": "Co5RhS8", "space_group": "F-43m", "property": "band gap", "method": {"name": "HSE06, without phonons or spin–orbit coupling", "program": "dft", "known_error": "In our tests on 44 magnetic insulators of 3d metals, HSE06 missed the measured gap, mostly an edge of absorption, by 0.7 eV on average, and was usually too wide."}, "notes": ["The least direct gap is taken within one spin.", "HSE06's band edges were sought on its k-mesh, at points where the ground state's bands lie at or near their edges, and where its own levels pointed to a narrower gap. So a place that symmetry doesn't fix is usually taken from those bands, and is only rough.", "HSE06 can open a false gap in a magnetic chalcogenide, pnictide or intermetallic compound of V, Cr, Fe, Co or Ni that is really a metal, or make a real gap far too wide: in one of our tests three times the measured one.", "Coordinates of k are in the reciprocal axes of the conventional cell.", "The remaining notes are on the crystal's structure and ground state.", "r²SCAN's large moments can open a gap in a chalcogenide or pnictide of Fe, Co or Ni that is really a metal, as FeSe is, though a real gap may also be over twice as wide.", "r²SCAN can choose the wrong magnetic order, or give one to a crystal that really has none."], "values": {"band_gap_eV": 0.73, "gap_type": "between opposite spins", "valence_top_at": "near k = (0.33, 0.33, 0.33)", "conduction_bottom_at": "X", "least_direct_gap_eV": 1.3, "least_direct_gap_at": "L"}, "structure": {"cell": {"a": 9.457}, "sites": [["Co", "4a", 0, 0, 0], ["Co", "16e", 0.625, 0.625, 0.625], ["Rh", "4c", 0.25, 0.25, 0.25], ["S", "16e", 0.3887, 0.3887, 0.3887], ["S", "16e", 0.864, 0.864, 0.864]], "relaxed_in": "r²SCAN", "starting_structure": "a calculated one from the Alexandria database"}, "ground_state": {"method": "r²SCAN", "program": "dft", "energy_above_hull_meV_per_atom": 57, "band_gap_eV": 0.06, "magnetic_order": "ferrimagnetic"}, "notes_on_the_results": {"notes": ["The valence top is in the spin of the negative moments, and the conduction bottom in the other."]}, "run_times": {"this_property": ["HSE06 single point with band energies (14 atoms, 3×3×3 k-mesh, bands at 4 k-points, spin-polarised): 49 s on 16 vCPUs (AMD EPYC).", "PBEsol+U single point, 7 runs (14 atoms, 16 k-points, spin-polarised): 7 to 12 s each on 4 vCPUs (AMD EPYC), summing to 68 s.", "PBEsol+U search for the lowest filling of the orbitals (14 atoms, 16 k-points, spin-polarised, light settings): 12 s on 4 vCPUs (AMD EPYC).", "HSE06 single point with band energies (14 atoms, 3×3×3 k-mesh, bands at 4 k-points, spin-polarised): 3.0 min on 16 vCPUs (AMD EPYC).", "Together these used 67 vCPU-minutes."]}}